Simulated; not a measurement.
{"formula": "PbCeBr6", "space_group": "R-3", "property": "effective masses", "method": {"name": "r²SCAN+rVV10 without spin–orbit coupling or phonons, as the bare bands' conductivity masses, averaged over each edge's carriers at 300 K", "program": "The DFT code and BoltzTraP2 26.3.1"}, "notes": ["A carrier's mass is the harmonic mean over directions.", "The distance to the next band is the least at one k-point, among the states within 0.1 eV of the edge.", "A density-of-states mass gives the effective density of states at 300 K, and can lie under the conductivity mass where a band isn't parabolic.", "Spin–orbit coupling on its heavy atoms can change the masses markedly.", "Values are capped at 50 mₑ. A heavier mass is only rough, and the interpolation's noise can make it far too light.", "Coordinates of k are in the reciprocal axes of the conventional cell.", "The remaining notes are on the crystal's structure and ground state.", "r²SCAN leaves the 4f electron of trivalent Ce at the Fermi level, which can make an insulator a metal. A partly filled 4f shell has several states in r²SCAN, and a calculation can end in one that is up to 0.1 eV per atom above the lowest.", "With spin–orbit coupling a gap in r²SCAN+rVV10 is usually too narrow, so it needn't be nearer the real one than the gap without."], "caution": "Some of these results are doubtful; see the notes after them.", "values": {"electron_mass_mₑ": "over 50", "electron_masses_by_direction_mₑ": {"in the ab plane": "over 50", "along c": "over 50"}, "electron_density_of_states_mass_mₑ": 43, "effective_density_of_conduction_states_at_300_K_per_cm3": 7e+21, "conduction_bottom_at": "zone-boundary point k = (0, 0.5, 1)", "distance_to_the_next_conduction_band_eV": 0.11, "hole_mass_mₑ": 2.7, "hole_masses_by_direction_mₑ": {"in the ab plane": 3.0, "along c": 2.2}, "hole_density_of_states_mass_mₑ": 6.1, "effective_density_of_valence_states_at_300_K_per_cm3": 3.8e+20, "valence_top_at": "near k = (0.17, 0.04, 0)", "distance_to_the_next_valence_band_eV": 0.35}, "structure": {"cell": {"a": 6.993, "c": 19.54}, "sites": [["Pb", "3a", 0, 0, 0], ["Ce", "3b", 0, 0, 0.5], ["Br", "18f", 0.0277, 0.3407, 0.4189]], "relaxed_in": "r²SCAN+rVV10", "starting_structure": "a calculated one from the Alexandria database"}, "ground_state": {"method": "r²SCAN+rVV10", "program": "dft", "energy_above_hull_meV_per_atom": 27, "magnetic_order": "none"}, "notes_on_the_results": {"notes": ["The conduction band comes within 0.02 eV of its bottom at a point near k = (0.17, 0.04, 0) too.", "Electrons, whose edge lies at the zone-boundary point k = (0, 0.5, 1): 7700 mₑ in the ab plane and 6000 along c, with a harmonic mean of 7000. Their band comes within 0.02 eV of that edge at a point near k = (0.17, 0.04, 0), where the gap counts as direct. Their density-of-states mass, with all bands and valleys, is 42.9 mₑ. At the edge's own wavevector, the next band lies 0.13 eV higher. Among the states within 0.1 eV of the edge, that vertical distance falls to about 0.11 eV.", "HSE06 puts a band edge in another valley, so the masses may differ from these.", "The gap of these bands, 1.07 eV, is well under HSE06's with spin–orbit coupling, 1.79, so their edges may be other states than the real ones, or have other shapes.", "The conduction band may be cerium's 4f, which r²SCAN misplaces.", "The remaining notes are on the crystal's structure and ground state.", "Spin–orbit coupling narrows the gap in r²SCAN+rVV10 little, if at all. In our tests on such compounds of Pb, Bi or Po, that gap was typically 20 to 30% narrower than HSE06's, which may itself be too wide.", "Its Ce comes out tetravalent, with no moment, which is doubtful in a compound without N, O, F or Cl: in our tests Ce was trivalent in all 30 such compounds that had a gap and a measured structure, though most of their formulas ask for that. So the real crystal, if it exists, may have moments on Ce, and then a narrower gap or none, whatever the method's usual error."], "on_the_method": {"known_error": "We have no test on bands as narrow as its electrons', whose masses depend strongly on the functional, and whose real carriers often hop as small polarons."}}, "run_times": {"this_property": ["r²SCAN+rVV10 single point with band energies, 2 runs (8 atoms, 50 k-points): 6 s (bands at 1 k-point) and 16 s (bands at 40 k-points) on 4 vCPUs (Intel Xeon).", "r²SCAN+rVV10 single point with band energies, 4 runs (8 atoms, 50 k-points): from 6 s (bands at 281 k-points) to 35 s (bands at 320 k-points) on 16 vCPUs, summing to 58 s.", "BoltzTraP2, band interpolation and Boltzmann transport (8 atoms, 10 bands, 403 irreducible k-points): 7 s on 4 vCPUs (AMD EPYC).", "Together these used 17 vCPU-minutes."]}}